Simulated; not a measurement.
{"molecule": "IrCp(CO)(NMe3)", "what": "How carbonyl(cyclopentadienyl)(trimethylamine)iridium ionises, takes up an electron and breaks into ions, in the gas", "formula": "C9H14IrNO", "ligands": {"Cp": "cyclopentadienyl", "CO": "carbonyl", "NMe3": "trimethylamine"}, "about": "Each species is calculated as one molecule in vacuum, in its lowest form found. Molecules are chosen to fill series, and some have never been made.", "series": ["The ions of MCp(CO)(NMe3), in the gas", "The ions of IrCp(CO)L (L neutral), in the gas", "Ions by the loss of Cp from MCp(CO)(NMe3), in the gas", "Ions by the loss of Cp from IrCp(CO)L (L neutral), in the gas", "Ions by the loss of CO from MCp(CO)(NMe3), in the gas", "Ions by the loss of CO from IrCp(CO)L (L neutral), in the gas", "Ions by the loss of NMe3 from MCp(CO)(NMe3), in the gas", "Ions by the loss of L from IrCp(CO)L (L neutral), in the gas"], "method": {"program": "PySCF 2.15.1, with density fitting. Our own code converges most of its orbitals, by direct minimisation, moves the atoms, and does some of its sums in a faster order.", "structures": "Relaxed in ωB97X-D3(BJ) and def2-TZVP (def2-SVP on C and H past 12 atoms), with core potentials beyond Kr, and with diffuse s and p functions for an anion. Differences of its forces gave the harmonic vibrations. Hirshfeld's charges and spins rest on spherical, spin-restricted Hartree–Fock atoms in their ground configurations, with fractional fillings.", "search": "A neutral's shapes, conformers and spins were searched with the learned potential OrbMol-v2, and then with DFT. Each ion was relaxed in its likely spins, first in def2-SVP, from the neutral's structure, from forms that the potential proposed and, with up to 8 atoms, from stretched and bent ones. It's the lowest form that any start reached, even if its bonds changed. Other isomers weren't searched for, and may lie lower.", "energies": "Differences of single points on those structures, with all electrons and scalar relativity (X2C), in x2c-TZVPPall with diffuse s, p and d functions (on H, x2c-TZVPall with a diffuse s). Each electronic state is the lowest found in ωB97X-D3(BJ), and the other methods start from it. Open shells are unrestricted, and so is a singlet where that was found to lower it. The main method is ωB97M-V, whose VV10 term is added after convergence, and B2GP-PLYP is a double hybrid. Each species has the spin that is lowest in ωB97M-V, unless all three other functionals put another lower. PBE0, and r²SCAN more so, tend to spread a hole or an extra electron too widely, which makes such ions too stable. An anion counts only if it holds its electron, in ωB97M-V and at its own structure, since the energy of one that doesn't depends on the basis.", "shared_terms": "Every method's value includes the same spin–orbit shift, from two-component X2C with Boettger's screening, in a split-valence basis, with 30% exact and 70% non-collinear Slater exchange, whose spin part is scaled where a transition metal's spin would otherwise change. In tests that scaling itself lowered a state by up to 0.14 eV (2% of an ionisation energy), and which states had it isn't recorded. The shift can also miss much of a degenerate level's lowering, which matters most in small radicals of heavy metals. Adiabatic values and thresholds are for 0 K, with the same unscaled zero-point energies. Vertical ones have none. An affinity is positive where the anion lies below the neutral.", "neutrals_whose_search_was_refined_in_PBE0-D3(BJ)_in_dft": ["IrCp(CO)(NMe3)", "Cp", "IrCp(NMe3)", "CO", "IrCp(CO)", "NMe3"]}, "checks_against_measurements": ["On 24 measured vertical ionisation energies of transition metals' compounds (d⁰ and d¹⁰ halides and oxides, metallocenes and two carbonyls), ωB97M-V is off by a mean of 0.22 eV (2.3%), which passes the limit of 5% that was set beforehand, as do its trends. It had no case like this one, so this counts as unchecked.", "On 23 measured adiabatic ionisation energies of transition metals' compounds (small oxides, carbonyls, Cp compounds and three monofluorides), ωB97M-V is off by a mean of 0.22 eV (2.9%), which passes the limit of 5% that was set beforehand, as do its trends. It had no case like this one, so this counts as unchecked.", "On 36 measured adiabatic electron affinities of transition metals' compounds (mostly oxides and carbonyls, with only two halides), ωB97M-V is off by a mean of 0.20 eV (9.8%), which passes the limit of 12% that was set beforehand, as do its trends. It had no case like this one, so this counts as unchecked.", "On 14 measured vertical detachment energies (two thirds of them of metal halides' closed-shell anions), ωB97M-V is off by a mean of 0.13 eV (2.7%), but that is too few to judge. It gave no value for 1 more. Its mean signed error is -2.0%, and its largest is 0.22 eV. Its differences between related molecules are 17% off, and 5 of the 5 that are clearly not zero have the right sign. The other methods' mean errors are PBE0-D3(BJ) 11.1% on 14, r²SCAN-D4 15.0% on 14, B2GP-PLYP-D3(BJ) 5.4% on 14, CCSD(T) 1.2% on 14.", "On 16 measured thresholds of dissociative ionisation (of halomethanes, three hydrides and three carbonyls), ωB97M-V is off by a mean of 0.25 eV (2.1%), which passes the limit of 3% that was set beforehand, as do its trends. It had no case like this one, so this counts as unchecked.", "Vertical affinities and the other thresholds have no check of their own."], "check_of_the_search": "120 of these molecules, of up to 25 atoms, were drawn at random and calculated again from other starts, with twice the search. Of 63 main-group ones, 59 kept their ionisation energies and adiabatic affinity within 0.05 eV (about 0.5% of an ionisation energy), and in 1 a value changed by over 0.2 eV or only one search found the ion. Of 57 with a transition metal, 54 kept their ionisation energies and adiabatic affinity within 0.05 eV (about 0.5% of an ionisation energy), and in none a value changed by over 0.2 eV or only one search found the ion.", "check_in_a_second_code": "Psi4 1.11 repeated ωB97M-V's single points for 56 small molecules drawn at random, from its own first guess and with no search for the electronic state. Of 99 adiabatic ionisation energies and affinities, 88 agree within 0.02 eV (about 0.2% of an ionisation energy, or 1% of an affinity), and 9 differ by over 0.1 eV. In 8 of those Psi4's total energies are the higher, as they would be if it stopped in a higher state. The median difference is 0.3 meV. ", "doubts": ["Some of these results are doubtful; see the notes after them."], "ionisation": {"vertical_ionisation_energy": {"eV": {"ωB97M-V": 6.09, "PBE0-D3(BJ)": 6.04, "r²SCAN-D4": 6.0, "B2GP-PLYP-D3(BJ)": 6.17}, "agreement": "They agree on its sign, and span 0.17 eV (3% of ωB97M-V's).", "of_which_eV": {"spin–orbit": -0.04}}, "adiabatic_ionisation_energy": {"eV": {"ωB97M-V": 5.87, "PBE0-D3(BJ)": 5.86, "r²SCAN-D4": 5.88, "B2GP-PLYP-D3(BJ)": 6.0}, "agreement": "They agree on its sign, and span 0.14 eV (2% of ωB97M-V's).", "of_which_eV": {"zero-point": 0.02, "spin–orbit": -0.03}}, "the_ion's_relaxation_from_the_neutral's_structure_in_ωB97M-V_eV": -0.25, "the_orbital_that_is_emptied_in_ωB97M-V": {"percent_on": {"Ir 5d": 48, "C 2p": 41, "O 2p": 6}, "rms_radius_Å": 1.9, "without_that_electron_it_is_a": "doublet"}}, "attachment": {"adiabatic_electron_affinity": {"the_ion_is": "loosely held pieces", "eV": {"ωB97M-V": 0.1, "PBE0-D3(BJ)": 0.21, "r²SCAN-D4": 0.3, "B2GP-PLYP-D3(BJ)": 0.09}, "agreement": "They agree on its sign, and span 0.21 eV (210% of ωB97M-V's).", "of_which_eV": {"zero-point": 0.16, "spin–orbit": 0.03}}, "anion's_vertical_detachment_energy": {"the_ion_is": "loosely held pieces", "eV": {"ωB97M-V": 1.84, "PBE0-D3(BJ)": 1.83, "r²SCAN-D4": 1.83, "B2GP-PLYP-D3(BJ)": 2.07}, "agreement": "They agree on its sign, and span 0.24 eV (13% of ωB97M-V's).", "of_which_eV": {"spin–orbit": -0.05}}, "the_extra_electron's_orbital_in_the_relaxed_anion_in_ωB97M-V": {"percent_on": {"Ir 5d": 52, "C 2p": 37, "O 2p": 8}, "rms_radius_Å": 1.9, "without_that_electron_it_is_a": "triplet"}, "notes": ["At the neutral's structure, IrCp(CO)(NMe3)⁻ isn't bound in these calculations, so no vertical affinity is given.", "IrCp(CO)(NMe3)⁻ has 1 stretched or broken Ir–N bond (4.25 Å). Without the long bond, its pieces are C6H5IrO (Hirshfeld charge -0.90) and C3H9N (Hirshfeld charge -0.10).", "A spectrum is unlikely to show the adiabatic value, since that form is so unlike the neutral, and a barrier may lie between them.", "In the search's def2-SVP, the lowest form with the neutral's bonds is a doublet 0.1 eV higher, which may not be a minimum.", "With its dipole of 4.5 D in ωB97M-V, the neutral may hold an electron very weakly at its own structure, farther out than these bases reach."]}, "breaking": {"a_threshold_is": "The least energy that an electron has to bring, for two parts at rest in their lowest forms. An ion can appear later than that, since no barrier or rate of breaking is calculated, and attachment happens only at the molecule's resonances, which aren't calculated either. A negative threshold means that the step gives out energy. To break a bond into neutrals or an ion pair, an electron usually has to excite the molecule first, which can take several eV more than the energy given. Only the breaks that are listed were calculated, and another, such as one within a ligand or the loss of H2 or HX, may need less.", "breaks": [{"parts": [{"species": "Ir(CO)(NMe3)", "name": "carbonyl(trimethylamine)iridium", "spins": {"Ir(CO)(NMe3)": "doublet"}, "notes": ["Its ions weren't calculated here."]}, {"species": "Cp", "name": "cyclopentadienyl radical", "spins": {"Cp": "doublet", "Cp⁺": "triplet", "Cp⁻": "singlet"}, "in_ωB97M-V_eV": {"adiabatic ionisation energy": 8.32, "adiabatic electron affinity": 1.78}}], "thresholds": [{"bond dissociation energy at 0 K": "IrCp(CO)(NMe3) → Ir(CO)(NMe3) + Cp", "eV": {"ωB97M-V": 3.02, "PBE0-D3(BJ)": 2.99, "r²SCAN-D4": 2.88, "B2GP-PLYP-D3(BJ)": 3.19}, "agreement": "They agree on its sign, and span 0.31 eV (10% of ωB97M-V's).", "of_which_eV": {"zero-point": -0.2, "spin–orbit": -0.21}}, {"dissociative ionisation": "e⁻ + IrCp(CO)(NMe3) → Ir(CO)(NMe3) + Cp⁺ + 2 e⁻", "eV": {"ωB97M-V": 11.34, "PBE0-D3(BJ)": 11.23, "r²SCAN-D4": 11.08, "B2GP-PLYP-D3(BJ)": 11.37}, "agreement": "They agree on its sign, and span 0.29 eV (3% of ωB97M-V's).", "of_which_eV": {"zero-point": -0.12, "spin–orbit": -0.21}, "dissociation_energy_of_IrCp(CO)(NMe3)⁺_into_these_in_ωB97M-V_eV": 5.47}, {"dissociative attachment": "e⁻ + IrCp(CO)(NMe3) → Ir(CO)(NMe3) + Cp⁻", "eV": {"ωB97M-V": 1.24, "PBE0-D3(BJ)": 1.26, "r²SCAN-D4": 1.19, "B2GP-PLYP-D3(BJ)": 1.35}, "agreement": "They agree on its sign, and span 0.16 eV (13% of ωB97M-V's).", "of_which_eV": {"zero-point": -0.2, "spin–orbit": -0.21}, "dissociation_energy_of_IrCp(CO)(NMe3)⁻_into_these_in_ωB97M-V_eV": 1.34}]}, {"parts": [{"species": "IrCp(NMe3)", "name": "(cyclopentadienyl)(trimethylamine)iridium", "spins": {"IrCp(NMe3)": "triplet", "IrCp(NMe3)⁺": "doublet", "IrCp(NMe3)⁻": "doublet"}, "in_ωB97M-V_eV": {"adiabatic ionisation energy, to IrCp(NMe3)⁺ (rearranged)": 5.28, "adiabatic electron affinity, to IrCp(NMe3)⁻ (rearranged)": 0.1}, "notes": ["IrCp(NMe3)⁺ has 1 new Ir–H contact at a bonding distance (1.85 Å).", "IrCp(NMe3)⁻ has 1 stretched or broken Ir–C bond (3.09 Å)."]}, {"species": "CO", "name": "carbon monoxide", "spins": {"CO": "singlet", "CO⁺": "doublet"}, "in_ωB97M-V_eV": {"adiabatic ionisation energy": 14.21}, "notes": ["No form of CO⁻ was found that holds its electron and lies less than 1 eV above CO, in ωB97X-D3(BJ) and without zero-point energy."]}], "thresholds": [{"bond dissociation energy at 0 K": "IrCp(CO)(NMe3) → IrCp(NMe3) + CO", "eV": {"ωB97M-V": 2.71, "PBE0-D3(BJ)": 3.03, "r²SCAN-D4": 3.12, "B2GP-PLYP-D3(BJ)": 3.19}, "agreement": "They agree on its sign, and span 0.48 eV (18% of ωB97M-V's).", "of_which_eV": {"zero-point": -0.14, "spin–orbit": -0.06}}, {"dissociative ionisation": "e⁻ + IrCp(CO)(NMe3) → IrCp(NMe3)⁺ (rearranged) + CO + 2 e⁻", "eV": {"ωB97M-V": 7.99, "PBE0-D3(BJ)": 8.23, "r²SCAN-D4": 8.42, "B2GP-PLYP-D3(BJ)": 8.41}, "agreement": "They agree on its sign, and span 0.43 eV (5% of ωB97M-V's).", "of_which_eV": {"zero-point": -0.13, "spin–orbit": -0.01}, "dissociation_energy_of_IrCp(CO)(NMe3)⁺_into_these_in_ωB97M-V_eV": 2.12}, {"dissociative ionisation": "e⁻ + IrCp(CO)(NMe3) → IrCp(NMe3) + CO⁺ + 2 e⁻", "eV": {"ωB97M-V": 16.92, "PBE0-D3(BJ)": 17.01, "r²SCAN-D4": 16.95, "B2GP-PLYP-D3(BJ)": 17.21}, "agreement": "They agree on its sign, and span 0.29 eV (2% of ωB97M-V's).", "of_which_eV": {"zero-point": -0.14, "spin–orbit": -0.06}, "dissociation_energy_of_IrCp(CO)(NMe3)⁺_into_these_in_ωB97M-V_eV": 11.05}, {"dissociative attachment": "e⁻ + IrCp(CO)(NMe3) → IrCp(NMe3)⁻ (rearranged) + CO", "eV": {"ωB97M-V": 2.61, "PBE0-D3(BJ)": 2.86, "r²SCAN-D4": 2.84, "B2GP-PLYP-D3(BJ)": 2.84}, "agreement": "They agree on its sign, and span 0.25 eV (10% of ωB97M-V's).", "of_which_eV": {"zero-point": -0.24, "spin–orbit": -0.13}, "dissociation_energy_of_IrCp(CO)(NMe3)⁻_into_these_in_ωB97M-V_eV": 2.71}, {"ion pair": "e⁻ + IrCp(CO)(NMe3) → IrCp(NMe3)⁻ (rearranged) + CO⁺ + e⁻", "eV": {"ωB97M-V": 16.83, "PBE0-D3(BJ)": 16.84, "r²SCAN-D4": 16.68, "B2GP-PLYP-D3(BJ)": 16.87}, "agreement": "They agree on its sign, and span 0.19 eV (1% of ωB97M-V's).", "of_which_eV": {"zero-point": -0.23, "spin–orbit": -0.13}}]}, {"parts": [{"species": "IrCp(CO)", "name": "carbonyl(cyclopentadienyl)iridium", "spins": {"IrCp(CO)": "triplet", "IrCp(CO)⁺": "doublet", "IrCp(CO)⁻": "doublet"}, "in_ωB97M-V_eV": {"adiabatic ionisation energy": 6.87, "adiabatic electron affinity": 1.53}}, {"species": "NMe3", "name": "trimethylamine", "spins": {"NMe3": "singlet", "NMe3⁺": "doublet"}, "in_ωB97M-V_eV": {"adiabatic ionisation energy": 7.72}, "notes": ["No form of NMe3⁻ was found that holds its electron and lies less than 1 eV above NMe3, in ωB97X-D3(BJ) and without zero-point energy."]}], "thresholds": [{"bond dissociation energy at 0 K": "IrCp(CO)(NMe3) → IrCp(CO) + NMe3", "eV": {"ωB97M-V": 1.74, "PBE0-D3(BJ)": 1.67, "r²SCAN-D4": 1.61, "B2GP-PLYP-D3(BJ)": 2.02}, "agreement": "They agree on its sign, and span 0.41 eV (24% of ωB97M-V's).", "of_which_eV": {"zero-point": -0.12, "spin–orbit": -0.02}}, {"dissociative ionisation": "e⁻ + IrCp(CO)(NMe3) → IrCp(CO)⁺ + NMe3 + 2 e⁻", "eV": {"ωB97M-V": 8.62, "PBE0-D3(BJ)": 8.6, "r²SCAN-D4": 8.69, "B2GP-PLYP-D3(BJ)": 8.91}, "agreement": "They agree on its sign, and span 0.31 eV (4% of ωB97M-V's).", "of_which_eV": {"zero-point": -0.11, "spin–orbit": -0.02}, "dissociation_energy_of_IrCp(CO)(NMe3)⁺_into_these_in_ωB97M-V_eV": 2.74}, {"dissociative ionisation": "e⁻ + IrCp(CO)(NMe3) → IrCp(CO) + NMe3⁺ + 2 e⁻", "eV": {"ωB97M-V": 9.47, "PBE0-D3(BJ)": 9.23, "r²SCAN-D4": 9.08, "B2GP-PLYP-D3(BJ)": 9.72}, "agreement": "They agree on its sign, and span 0.64 eV (7% of ωB97M-V's).", "of_which_eV": {"zero-point": -0.17, "spin–orbit": -0.02}, "dissociation_energy_of_IrCp(CO)(NMe3)⁺_into_these_in_ωB97M-V_eV": 3.59}, {"dissociative attachment": "e⁻ + IrCp(CO)(NMe3) → IrCp(CO)⁻ + NMe3", "eV": {"ωB97M-V": 0.21, "PBE0-D3(BJ)": 0.11, "r²SCAN-D4": 0.0, "B2GP-PLYP-D3(BJ)": 0.2}, "agreement": "They leave its sign open, as one is within 0.05 eV of zero, and span 0.21 eV (100% of ωB97M-V's).", "of_which_eV": {"zero-point": -0.18, "spin–orbit": 0.0}, "dissociation_energy_of_IrCp(CO)(NMe3)⁻_into_these_in_ωB97M-V_eV": 0.31}, {"ion pair": "e⁻ + IrCp(CO)(NMe3) → IrCp(CO)⁻ + NMe3⁺ + e⁻", "eV": {"ωB97M-V": 7.93, "PBE0-D3(BJ)": 7.67, "r²SCAN-D4": 7.47, "B2GP-PLYP-D3(BJ)": 7.9}, "agreement": "They agree on its sign, and span 0.46 eV (6% of ωB97M-V's).", "of_which_eV": {"zero-point": -0.22, "spin–orbit": 0.0}}]}], "notes": ["Some or all of the channels that give an ion of Ir(CO)(NMe3) are missing here, and they may need much less than those given."]}, "structures": [{"species": "IrCp(CO)(NMe3)", "spin": "singlet", "in_ωB97X-D3(BJ)": {"parts": [{"part": "Ir", "count": 1, "Hirshfeld_charge_e": 0.0}, {"part": "Cp", "count": 1, "distances_Å": {"Ir–C": [2.169, 2.27, 2.289, 2.312, 2.314]}, "Hirshfeld_charge_e": -0.09}, {"part": "CO", "count": 1, "distances_Å": {"Ir–C": 1.816}, "Hirshfeld_charge_e": -0.17}, {"part": "NMe3", "count": 1, "distances_Å": {"Ir–N": 2.166}, "Hirshfeld_charge_e": 0.25}], "angles_degrees": {"C–Ir–Cp": [138], "C–Ir–N": [89], "Cp–Ir–N": [132]}, "zero_point_energy_eV": 5.942, "atoms_Å": "Ir 0.000 0.000 0.000; C -0.579 0.836 2.050; C 0.800 1.086 1.878; C 0.976 1.964 0.739; C -0.298 2.242 0.196; C -1.264 1.481 0.956; H -1.038 0.244 2.839; H 1.597 0.724 2.528; H 1.923 2.376 0.391; H -0.514 2.891 -0.651; H -2.344 1.509 0.812; C -1.134 -0.982 -1.023; O -1.841 -1.627 -1.689; C 2.881 -0.844 0.016; N 1.629 -1.275 -0.640; C 1.382 -2.688 -0.272; C 1.824 -1.191 -2.105; H 3.086 0.201 -0.246; H 2.766 -0.926 1.103; H 3.724 -1.478 -0.313; H 1.229 -2.755 0.811; H 0.475 -3.045 -0.774; H 2.240 -3.317 -0.573; H 0.916 -1.532 -2.616; H 2.007 -0.145 -2.382; H 2.680 -1.819 -2.414"}}, {"species": "IrCp(CO)(NMe3)⁺", "spin": "doublet", "⟨S²⟩_in_ωB97M-V": 0.76, "starts_relaxed": {"by the learned potential": 32, "by DFT": 2}, "in_ωB97X-D3(BJ)": {"parts": [{"part": "Ir", "count": 1, "Hirshfeld_charge_e": 0.2, "Hirshfeld_spin": 0.57}, {"part": "Cp", "count": 1, "distances_Å": {"Ir–C": [2.183, 2.196, 2.232, 2.248, 2.251]}, "Hirshfeld_charge_e": 0.32, "Hirshfeld_spin": 0.27}, {"part": "CO", "count": 1, "distances_Å": {"Ir–C": 1.891}, "Hirshfeld_charge_e": 0.07, "Hirshfeld_spin": 0.1}, {"part": "NMe3", "count": 1, "distances_Å": {"Ir–N": 2.141}, "Hirshfeld_charge_e": 0.41, "Hirshfeld_spin": 0.05}], "angles_degrees": {"C–Ir–Cp": [130], "C–Ir–N": [94], "Cp–Ir–N": [136]}, "zero_point_energy_eV": 5.966, "atoms_Å": "Ir 0.000 0.000 0.000; C -0.404 0.746 2.082; C 0.877 1.216 1.653; C 0.696 2.076 0.520; C -0.694 2.073 0.198; C -1.374 1.242 1.156; H -0.603 0.097 2.935; H 1.824 1.016 2.152; H 1.477 2.618 -0.014; H -1.164 2.621 -0.619; H -2.448 1.062 1.197; C -1.221 -0.720 -1.252; O -2.010 -1.091 -1.984; C 2.813 -1.058 0.235; N 1.577 -1.343 -0.540; C 1.161 -2.745 -0.259; C 1.895 -1.214 -1.988; H 3.136 -0.028 0.042; H 2.612 -1.191 1.305; H 3.613 -1.751 -0.071; H 0.908 -2.847 0.804; H 0.283 -3.001 -0.865; H 1.984 -3.434 -0.508; H 1.016 -1.476 -2.588; H 2.187 -0.179 -2.208; H 2.724 -1.894 -2.248"}}, {"species": "IrCp(CO)(NMe3)⁻", "spin": "doublet", "⟨S²⟩_in_ωB97M-V": 0.75, "starts_relaxed": {"by the learned potential": 20, "by DFT": 2}, "in_ωB97X-D3(BJ)": {"parts": [{"part": "Ir", "count": 1, "Hirshfeld_charge_e": -0.11, "Hirshfeld_spin": 0.64}, {"part": "Cp", "count": 1, "distances_Å": {"Ir–C": [2.266, 2.266, 2.307, 2.324, 2.324]}, "Hirshfeld_charge_e": -0.42, "Hirshfeld_spin": 0.14}, {"part": "CO", "count": 1, "distances_Å": {"Ir–C": 1.803}, "Hirshfeld_charge_e": -0.38, "Hirshfeld_spin": 0.14}, {"part": "NMe3", "count": 1, "distances_Å": {"Ir–N": 4.248}, "Hirshfeld_charge_e": -0.1, "Hirshfeld_spin": 0.08}], "angles_degrees": {"C–Ir–Cp": [154], "C–Ir–N": [116], "Cp–Ir–N": [90]}, "zero_point_energy_eV": 5.779, "atoms_Å": "Ir 0.000 0.000 0.000; C 0.239 -0.262 2.296; C 1.500 0.136 1.747; C 1.375 1.448 1.189; C 0.006 1.837 1.326; C -0.695 0.782 2.010; H 0.031 -1.191 2.826; H 2.415 -0.461 1.766; H 2.174 2.035 0.737; H -0.425 2.786 1.005; H -1.747 0.796 2.295; C -1.061 -0.222 -1.441; O -1.754 -0.372 -2.389; C 4.694 -3.215 0.045; N 3.531 -2.359 0.124; C 2.301 -3.132 0.200; C 3.487 -1.411 -0.979; H 5.614 -2.606 0.042; H 4.731 -3.887 0.919; H 4.702 -3.850 -0.873; H 2.316 -3.770 1.099; H 1.434 -2.452 0.264; H 2.160 -3.787 -0.690; H 2.594 -0.770 -0.886; H 4.385 -0.772 -0.958; H 3.444 -1.920 -1.969"}}], "notes_on_the_results": {"doubts": ["ωB97M-V lies 0.32 eV outside the other functionals' range for IrCp(CO)(NMe3) → IrCp(NMe3) + CO, so the main value is unsure. In smaller compounds of transition metals where it did so, CCSD(T) usually lay towards the others.", "The singlet of IrCp(CO) lies too close to its triplet to be sure of its spin."]}, "run_times": ["ωB97X-D3(BJ) relaxations of a neutral species, with its vibrations, and its single points in four functionals and with spin–orbit coupling, and its ions at that structure, its Hartree–Fock orbitals and its dipole in small fields, in PySCF, 2 runs (24 to 26 atoms): 1,714 to 1,750 s each on 16 vCPUs (AMD EPYC).", "search over the ions' shapes, conformers and spins, with the learned potential OrbMol-v2, 5 runs (10 to 26 atoms): 28 to 315 s each on 4 vCPUs (AMD EPYC).", "ωB97X-D3(BJ) relaxations of a cation, with its vibrations, and its single points in four functionals and with spin–orbit coupling, in PySCF, 2 runs (24 to 26 atoms): 1,927 to 3,561 s each on 16 vCPUs (AMD EPYC).", "ωB97X-D3(BJ) relaxations of an anion, with its vibrations, and its single points in four functionals and with spin–orbit coupling, in PySCF, 2 runs (24 to 26 atoms): 2,853 to 3,906 s each on 16 vCPUs (AMD EPYC).", "search over shapes, conformers and spins, with the learned potential OrbMol-v2 (16 atoms): 37 s on 4 vCPUs (AMD EPYC).", "ωB97X-D3(BJ) relaxations of a neutral species, with its vibrations, and its single points in four functionals and with spin–orbit coupling, in PySCF (16 atoms): 739 s on 8 vCPUs (AMD EPYC).", "ωB97X-D3(BJ) relaxations of a neutral species, with its vibrations, and its single points in four functionals and with spin–orbit coupling, and its ions at that structure, its Hartree–Fock orbitals and its dipole in small fields, in PySCF, 3 runs (2 to 13 atoms): 21 to 519 s each on 4 vCPUs (AMD EPYC).", "ωB97X-D3(BJ) relaxations of a cation, with its vibrations, and its single points in four functionals and with spin–orbit coupling, in PySCF, 3 runs (2 to 13 atoms): 26 to 537 s each on 4 vCPUs (AMD EPYC).", "ωB97X-D3(BJ) relaxations of an anion, with its vibrations, and its single points in four functionals and with spin–orbit coupling, in PySCF (10 atoms): 441 s on 4 vCPUs (AMD EPYC).", "ωB97X-D3(BJ) relaxations of an anion, in PySCF, 2 runs (2 to 13 atoms): 14 to 129 s each on 4 vCPUs (AMD EPYC).", "ωB97X-D3(BJ) relaxations of a neutral species, with its vibrations, and its single points in four functionals and with spin–orbit coupling, and its ions at that structure, its Hartree–Fock orbitals and its dipole in small fields, in PySCF (13 atoms): 2,103 s on 8 vCPUs (AMD EPYC).", "ωB97X-D3(BJ) relaxations of a cation, with its vibrations, and its single points in four functionals and with spin–orbit coupling, in PySCF (13 atoms): 935 s on 8 vCPUs (AMD EPYC).", "ωB97X-D3(BJ) relaxations of an anion, with its vibrations, and its single points in four functionals and with spin–orbit coupling, in PySCF (13 atoms): 1,536 s on 8 vCPUs (Intel Xeon)."]}